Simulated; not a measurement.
{"formula": "Pt3Zn2Al", "space_group": "Cmmm", "property": "plasma frequency and Fermi velocity", "method": {"name": "r²SCAN", "program": "The DFT code and BoltzTraP2 26.3.1", "known_error": "In our tests on 28 metals, its plasma frequencies missed the measured ones by 13% in the median and were mostly too high, most of all in the magnets Fe and FeSn, at 1.7 and 2.6 times the measured."}, "notes": ["BoltzTraP2 interpolated the bands from 1367 irreducible k-points. The sums over the Fermi surface are at 300 K, without spin–orbit coupling. The plasma frequency is Drude's, unscreened. All electrons are taken to have one mean free path λ, which isn't calculated. Correlations that make electrons heavier are left out."], "structure": {"cell": {"a": 4.014, "b": 12.06, "c": 7.04}, "sites": [["Pt", "4k", 0, 0, 0.2505], ["Pt", "8n", 0, 0.3322, 0.2615], ["Zn", "2b", 0.5, 0, 0], ["Zn", "2c", 0.5, 0, 0.5], ["Zn", "4i", 0, 0.1687, 0], ["Al", "4j", 0, 0.1631, 0.5]], "relaxed_in": "r²SCAN", "starting_structure": "a calculated one from the Alexandria database"}, "values": {"plasma_frequency_eV": 7.18, "rms_fermi_velocity_1e5_m_per_s": 12.1, "resistivity_times_mean_free_path_1e-16_ohm_m2": 12.0, "lowest_plasma_frequency_eV": 5.85, "highest_plasma_frequency_eV": 9.06, "resistivity_times_mean_free_path_along_best_axis_1e-16_ohm_m2": 7.64, "resistivity_times_mean_free_path_along_worst_axis_1e-16_ohm_m2": 17.8}, "ground_state": {"method": "r²SCAN", "program": "dft", "energy_above_hull_meV_per_atom": 4, "magnetic_order": "none"}, "notes_on_the_results": {"notes": ["The plasma frequency is 9.06 eV along c, 6.20 along a and 5.85 along b, with a root mean square of 7.18. On their own k-mesh, these sums have 0.19 states per eV and atom at the Fermi level.", "The resistivity times λ is 7.64 × 10⁻¹⁶ Ω m² along c, 16.1 along a and 17.8 along b, with a harmonic mean of 12.0."]}, "run_times": {"this_property": ["r²SCAN single point with band energies, 8 runs (12 atoms, 300 k-points): from 10 s (bands at 88 k-points) to 33 s (bands at 320 k-points) on 16 vCPUs, summing to 2.8 min.", "BoltzTraP2, band interpolation and Boltzmann transport, 4 runs (12 atoms, 7 bands): from 10 s (88 irreducible k-points) to 23 s (1,367 irreducible k-points) on 4 vCPUs (AMD EPYC), summing to 56 s.", "Together these used 49 vCPU-minutes."]}}